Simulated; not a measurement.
{"material": "amorphous Si₉₄Al₆ oxynitride with 81% N", "family": "silicate glasses and oxynitrides", "design": {"base": "Si", "second": "Al", "second_percent": 6, "third": null, "third_percent": 0, "fourth": null, "fourth_percent": 0, "nitrogen": 81}, "nominal_atomic_percent": {"Al": 2.5, "N": 47.28, "O": 11.09, "Si": 39.13}, "method": "One cell of this glass, which learned potentials quenched from the melt and DFT then relaxed. One cell's values scatter about the glass's. Springs kept the hot anions from pairing. So fast a quench leaves more disorder than a real glass has, and the composition may really crystallise or unmix. VASP then calculated the cells in r²SCAN+rVV10 at one k-point, without spin. A cell counts as relaxed if no force is over 0.15 eV/Å. A learned potential proposes how the ions follow a strain or a field, and directions in which it slides are pinned. That can leave one cell's modulus a fifth too high. The moduli are Voigt's averages, an upper bound. Neighbours are counted within 1.32 times the cation's usual distance to its three nearest anions, and their means are over the cations. The mean bond length averages each kind of bond's median. The formation energy is from the elements' crystals and molecules, whose runs had their own cutoff and k-meshes, with no correction. The electrons' responses are plain r²SCAN's. The spectrum is of independent electrons on a finer mesh, with the empty bands raised by HSE06's shift. Tauc's line is fitted where α is 30,000 to 200,000 per cm, and no gap is given where it ends well below the cells' lowest transitions. The index is at 633 nm, from ε∞ in a finite field, with that spectrum's dispersion.", "check_against_measurements": {"summary": "Against measurements on dense films and bulk glasses of oxides and oxynitrides, this method's mean error, and its root-mean-square error in a change, were: density 1% low and 5% (45 cases); Young's modulus 18% low and 21% (29 cases); index 1% high and 3% (34 cases); dielectric constant κ 3% low and 37% (76 cases); Tauc gap 13% low and 23% (31 cases, and 1 with no value). Over amorphous materials of all sorts, they were 1% high and 2% for 50 bond lengths, and 1% high and 13% for 53 coordination numbers. No formation energy or thermal conductivity was compared.", "properties": {"density": {"bar": "met", "least_change_taken_as_resolved": "12%"}, "Young's modulus": {"bar": "missed, with an error in a change of 21% (23% among films), against a bar of 11% and 64% for predicting no change", "least_change_taken_as_resolved": "26%"}, "refractive index": {"bar": "missed, with an error in a change of 4.1% among films, against a bar of 3.5% and 19% for predicting no change", "least_change_taken_as_resolved": "7%"}, "dielectric constant κ": {"bar": "missed, with an error in a change of 37% (45% among films), against a bar of 15% and 90% for predicting no change", "least_change_taken_as_resolved": "45%"}, "Tauc gap": {"bar": "missed, with an error in a change of 23%, against a bar of 9% and 39% for predicting no change", "least_change_taken_as_resolved": "26%"}, "mean bond length": {"bar": "missed, with an error in a change of 2.7% among films, against a bar of 2% and 22% for predicting no change", "least_change_taken_as_resolved": "4%"}, "mean coordination number": {"bar": "missed, with an error in a change of 13% (15% among films), against a bar of 10% and 69% for predicting no change", "least_change_taken_as_resolved": "17%"}}}, "atoms_in_the_cell": {"Al": 3, "N": 47, "O": 12, "Si": 39}, "density_g_per_cm3": 2.971, "youngs_modulus_gpa": 220.052, "mean_coordination": 4.0, "mean_bond_length_angstrom": 1.73, "formation_energy_ev_per_atom": -1.432, "bulk_modulus_gpa": 155.795, "shear_modulus_gpa": 87.005, "failures": [], "structure_from_the_learned_potential": {"cubic_cell_side_angstrom": 10.423, "positions_angstrom": {"Al": [[1.588, 1.511, 7.088], [5.085, 5.533, 6.963], [8.053, 5.287, 8.891]], "N": [[5.988, 7.125, 4.067], [0.927, 0.83, 4.608], [2.112, 1.926, 0.251], [3.739, 4.05, 10.288], [0.071, 9.089, 2.786], [2.512, 3.737, 2.494], [5.266, 4.594, 5.457], [5.388, 7.304, 7.338], [5.012, 1.88, 6.651], [3.333, 6.115, 4.094], [8.445, 8.346, 1.097], [2.259, 3.001, 7.938], [5.898, 4.332, 0.829], [6.072, 5.244, 8.672], [7.605, 9.046, 3.639], [8.807, 6.98, 5.256], [5.377, 10.112, 8.166], [6.556, 0.048, 0.209], [0.61, 5.097, 6.939], [1.116, 4.183, 0.053], [7.761, 2.541, 0.66], [0.919, 5.938, 3.852], [2.7, 0.143, 6.497], [2.43, 7.848, 1.992], [8.354, 5.366, 0.34], [8.718, 3.854, 8.001], [8.662, 6.376, 2.938], [8.899, 9.531, 9.03], [0.309, 8.097, 6.919], [0.164, 6.841, 1.007], [4.932, 1.993, 1.668], [7.652, 1.25, 7.749], [5.664, 2.345, 9.349], [3.303, 5.519, 7.406], [6.279, 8.165, 9.862], [3.761, 9.746, 0.238], [4.889, 9.641, 2.808], [9.823, 1.539, 9.646], [4.268, 1.622, 4.377], [5.251, 9.584, 5.492], [2.591, 0.142, 2.366], [9.222, 4.295, 5.0], [7.538, 8.79, 6.874], [10.191, 2.25, 6.746], [9.005, 6.62, 8.065], [0.969, 9.691, 0.24], [1.401, 6.61, 9.07]], "O": [[4.046, 6.913, 9.629], [10.334, 2.531, 1.808], [8.936, 1.757, 4.209], [2.056, 8.675, 4.435], [7.883, 3.927, 2.785], [2.289, 3.85, 5.319], [4.943, 4.516, 2.988], [0.947, 0.012, 8.115], [9.383, 10.337, 6.228], [6.805, 2.658, 4.772], [8.858, 0.417, 1.677], [2.812, 8.288, 7.725]], "Si": [[0.929, 5.794, 10.414], [9.672, 5.837, 4.268], [4.979, 5.67, 4.127], [7.504, 4.137, 1.225], [7.667, 9.142, 10.237], [4.395, 3.763, 1.615], [6.245, 1.713, 0.467], [1.69, 9.235, 7.065], [8.184, 3.189, 4.17], [8.903, 7.732, 6.75], [2.345, 0.313, 0.588], [1.316, 9.999, 3.662], [2.968, 6.827, 8.414], [5.289, 2.855, 5.25], [8.881, 6.675, 1.288], [9.759, 3.995, 6.621], [2.134, 7.219, 3.662], [4.196, 0.558, 5.795], [4.268, 0.934, 2.844], [0.842, 8.375, 1.399], [9.007, 2.222, 8.218], [0.268, 6.571, 7.771], [7.72, 7.337, 3.99], [3.601, 9.099, 1.855], [8.801, 9.41, 2.439], [5.337, 4.017, 9.695], [5.868, 8.932, 4.009], [1.382, 3.084, 1.399], [8.316, 10.144, 7.455], [5.272, 9.628, 9.82], [5.818, 8.878, 6.96], [2.409, 3.26, 9.597], [2.245, 4.727, 3.913], [9.929, 1.168, 5.33], [5.921, 1.371, 7.977], [5.568, 6.924, 8.993], [2.183, 4.388, 6.889], [9.23, 1.767, 0.861], [10.359, 10.318, 9.441]]}}, "structure_relaxed_by_dft": {"cubic_cell_side_angstrom": 10.424, "positions_angstrom": {"Al": [[1.584, 1.506, 7.09], [5.095, 5.543, 6.971], [8.056, 5.294, 8.887]], "N": [[5.986, 7.129, 4.063], [0.938, 0.816, 4.629], [2.118, 1.924, 0.251], [3.741, 4.051, 10.295], [0.07, 9.094, 2.784], [2.519, 3.725, 2.492], [5.282, 4.599, 5.468], [5.392, 7.313, 7.355], [5.025, 1.884, 6.649], [3.339, 6.107, 4.072], [8.451, 8.347, 1.1], [2.263, 2.997, 7.933], [5.892, 4.353, 0.845], [6.081, 5.247, 8.678], [7.6, 9.049, 3.63], [8.808, 6.984, 5.252], [5.387, 10.121, 8.167], [6.55, 0.048, 0.213], [0.613, 5.101, 6.938], [1.122, 4.176, 0.056], [7.755, 2.55, 0.66], [0.919, 5.925, 3.855], [2.705, 0.143, 6.513], [2.43, 7.84, 1.987], [8.355, 5.37, 0.333], [8.72, 3.858, 8.005], [8.665, 6.383, 2.935], [8.892, 9.533, 9.036], [0.304, 8.112, 6.931], [0.163, 6.843, 1.004], [4.932, 1.989, 1.667], [7.654, 1.256, 7.749], [5.667, 2.354, 9.356], [3.311, 5.519, 7.404], [6.276, 8.169, 9.875], [3.754, 9.743, 0.23], [4.879, 9.643, 2.807], [9.823, 1.543, 9.646], [4.272, 1.619, 4.378], [5.251, 9.588, 5.492], [2.584, 0.138, 2.365], [9.212, 4.296, 5.007], [7.543, 8.798, 6.868], [10.198, 2.257, 6.748], [9.011, 6.622, 8.062], [0.961, 9.694, 0.237], [1.401, 6.599, 9.07]], "O": [[4.044, 6.907, 9.64], [10.333, 2.529, 1.808], [8.947, 1.757, 4.206], [2.063, 8.668, 4.427], [7.901, 3.936, 2.781], [2.295, 3.853, 5.319], [4.943, 4.474, 3.016], [0.94, 0.019, 8.118], [9.376, 10.354, 6.232], [6.797, 2.652, 4.743], [8.85, 0.415, 1.659], [2.812, 8.282, 7.734]], "Si": [[0.938, 5.791, 10.424], [9.668, 5.833, 4.267], [4.984, 5.659, 4.129], [7.505, 4.147, 1.224], [7.666, 9.148, 10.25], [4.388, 3.753, 1.621], [6.241, 1.713, 0.472], [1.694, 9.24, 7.077], [8.185, 3.187, 4.165], [8.907, 7.734, 6.748], [2.338, 0.31, 0.58], [1.311, 9.995, 3.663], [2.968, 6.819, 8.419], [5.288, 2.859, 5.245], [8.885, 6.676, 1.284], [9.761, 4.004, 6.625], [2.135, 7.21, 3.648], [4.197, 0.561, 5.804], [4.266, 0.936, 2.844], [0.839, 8.376, 1.392], [9.006, 2.227, 8.226], [0.274, 6.577, 7.771], [7.721, 7.341, 3.985], [3.591, 9.1, 1.854], [8.805, 9.414, 2.437], [5.339, 4.029, 9.708], [5.863, 8.939, 4.005], [1.381, 3.076, 1.396], [8.313, 10.151, 7.459], [5.266, 9.632, 9.819], [5.824, 8.885, 6.96], [2.414, 3.259, 9.593], [2.25, 4.719, 3.907], [9.938, 1.171, 5.332], [5.927, 1.379, 7.984], [5.568, 6.925, 9.008], [2.186, 4.389, 6.893], [9.223, 1.772, 0.852], [10.35, 10.321, 9.444]]}}, "run_times": ["melt and quench on the learned potential PET-MAD-S 1.6 (with VASP's single points, to correct its pressure), 6 runs (96 to 103 atoms): 6,168 to 6,521 s each on 4 vCPUs (AMD EPYC).", "r²SCAN+rVV10 relaxation in VASP, 6 runs (96 to 103 atoms): 171 to 472 s each on 16 vCPUs (AMD EPYC, Intel Xeon).", "r²SCAN response to a field in VASP, 4 runs (96 to 103 atoms): 891 to 1,230 s each on 16 vCPUs (AMD EPYC).", "r²SCAN+rVV10 force constants in VASP, 4 runs (96 to 103 atoms): 361 to 569 s each on 16 vCPUs (AMD EPYC, Intel Xeon).", "r²SCAN+rVV10 elastic constants in VASP, 6 runs (96 to 103 atoms): 626 to 773 s each on 16 vCPUs (AMD EPYC, Intel Xeon).", "HSE06 levels in VASP, 4 runs (96 to 103 atoms): 86 to 145 s each on 16 vCPUs (AMD EPYC, Intel Xeon).", "r²SCAN optical spectrum in VASP, 4 runs (96 to 103 atoms): 323 to 638 s each on 16 vCPUs (AMD EPYC, Intel Xeon)."]}